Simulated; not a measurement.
{"formula": "V4C3", "space_group": "R-3m", "property": "Bader charges", "method": {"name": "r²SCAN, with Bader's analysis of the density", "program": "our DFT code", "known_error": "In our tests on over 100 crystals, our DFT code's and VASP's mean charges of an element differed by 0.01 e in the median, and by about 0.3 e at most, in perchlorates, where our DFT code's match a calculation with all the electrons."}, "notes": ["Sites are numbered by element in the order of the structure's list, and are given only where an element's atoms differ by 0.05 e or more.", "A Bader charge is not an oxidation state: in a salt it's usually smaller, and in an alloy it also counts how the atoms share the space.", "Our own script averages the atoms' charges, and gives any maximum of the density on a bond between two like atoms of a non-metal or metalloid to those atoms.", "Electrons between the atoms, as in an electride, count as an atom's unless the density has a maximum there."], "structure": {"cell": {"a": 2.908, "c": 27.858}, "sites": [["V", "6c", 0, 0, 0.1264], ["V", "6c", 0, 0, 0.2892], ["C", "3a", 0, 0, 0], ["C", "6c", 0, 0, 0.4214]], "relaxed_in": "r²SCAN", "starting_structure": "a calculated one from the Open Quantum Materials Database"}, "values": {"mean_charges_e": {"V": 1.26, "C": -1.67}, "charges_of_unlike_sites_e": {"V1": 0.92, "V2": 1.59, "C1": -1.6, "C2": -1.71}, "mean_basin_volumes_Å3": {"V": 9.2, "C": 10.4}}, "ground_state": {"method": "r²SCAN", "program": "our DFT code", "energy_above_hull_meV_per_atom": 60, "magnetic_order": "none"}, "run_times": {"this_property": ["Our DFT code, r²SCAN single point with Bader charges (7 atoms, 1,568 k-points): 13 s on 4 vCPUs (AMD EPYC)."]}}